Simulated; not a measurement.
{"material": "amorphous SiO₂/largely crystalline HfO₂ with an oxide layer of 75% Tm and 25% C", "family": "dipole layers between amorphous silica and largely crystalline hafnia", "design": {"dopant": "Tm", "codopant": "C", "share": 25}, "added_cations_1e14_per_cm2": {"C": 1.81, "Tm": 5.44}, "method": "Learned potentials made this structure. NEP89 quenched the two films, and PET-MAD relaxed them, and then, with every mass set to 25 u, melted the middle of the stack at 5000 K, held it at 3200 K for 4.5 ps, cooled it to 1400 K in 9 ps and then to 100 K, and relaxed it. r²SCAN in our DFT code at 500 eV (PAW, Γ point, dipole correction) then relaxed it for up to 12 steps, towards 0.12 eV/Å. Atoms tagged 0 stayed where the potentials put them, and those tagged 2 moved as one body. The undoped stacks' and crystalline oxides' values were calculated beforehand in our DFT code, with the same PAW files. A threshold shift is the vacuum step of a blank, which is the same stack with a layer of HfO₂, less this stack's. The learned potential is poor for open 4f shells, so it melted Lu in place of Tm, and only the DFT relaxation tells the two apart. There Tm is trivalent, with its 4f electrons held in the core, so their levels are left out of the gap. In trials with C alone, no chain of bonds joined the silica to the hafnia in 12 of 16 cells. The shift of such a cell is that of two separate faces with the oxide between them, and not of a bonded gate stack. About half of the carbon was free CO₂.", "check_against_measurements": "This method missed its check: for six elements, differences between mean shifts were 0.32 V off, where 0.25 was allowed and predicting no change gives 0.44. That supports a large change's direction, and not its size. The other quantities are unchecked. No measured shift was compared for C. No measured shift was compared for Tm.", "limits": "There is no silicon channel, gate metal or fixed charge, and the layer was put at the interface by hand. The potentials have no explicit long-range electrostatics. PET-MAD's energies favour large dipoles more than r²SCAN's do, so it probably exaggerates differences between layers. The slab's free faces can set its gap. The melt's height is fixed by an assumed volume for each oxide, which the added thickness mostly repeats.", "note": "This is one small glass. Its step scatters from glass to glass by 0.6 to 1.2 V, depending on the layer, so only the mean of many is a prediction. A state's shares are as our DFT code divides it among the atoms, and another division would give other shares.", "caution": "Some of these results are doubtful; see the notes after them.", "zero_of_the_shifts": "The blank only adds HfO₂ to HfO₂, which should shift nothing, yet its vacuum step lies 0.26 ± 0.05 V from that of the stack with no layer, for an unknown cause. So the zero of these shifts is unsure by about that much, and those from the blank were mostly more negative than the measured ones.", "threshold_shift_of_all_cells_V": {"mean": -0.318, "standard_error": 0.092, "cells": 124, "mean_from_the_stack_with_no_layer": -0.047}, "r2SCAN": {"vacuum_step_hafnia_less_silica_eV": 0.236, "slab_gap_eV": 3.652, "highest_filled_state_shares": {"O": 0.95, "Si": 0.0, "Hf": 0.04, "Tm": 0.01, "C": 0.0}, "lowest_empty_state_shares": {"O": 0.47, "Si": 0.08, "Hf": 0.0, "Tm": 0.0, "C": 0.45}, "threshold_shift_V": -2.058, "largest_force_left_eV_per_angstrom": 0.098, "dopants": {"C": {"effective_coordination_number": 2.4, "oxygen_bond_angstrom": 1.22, "share_of_its_oxygens_on_Si": 0.4, "share_of_its_oxygens_on_Hf": 0.2}, "Tm": {"effective_coordination_number": 5.66, "oxygen_bond_angstrom": 2.219, "share_of_its_oxygens_on_Si": 0.44, "share_of_its_oxygens_on_Hf": 0.59}}, "Si_O_Si_bridges": 41, "oxygens_on_one_Si": 14, "O_O_bonds": 0}, "structure_from_the_learned_potentials": {"cell_angstrom": [10.5, 10.5, 29.0], "elements": "O O Si O O O O O O Si Si Si Si O O Si O Si O O O Si Si O O Si O O Si O O O O Si O Si Si O O Si O O O O O O O O Si O O O Si O O O O Si Si Si Si O Si Si O O O O O Si O O Hf O O Hf O Hf Hf O O O Hf Hf O O Hf O Hf O Hf O O O Hf O Hf O O O O O Hf O O O O O O O O O O O O O O O O Hf O O Hf Hf O O O Hf O O Hf Hf O O O Hf O O Hf Hf O Hf Hf Hf Tm C O O O O Tm Tm Tm C O O O O O O O Tm Tm O O", "tags": "110010010100100011101110111010101001111001101001011001010110000100111010212121212121211122222212111112212222111211112111111211222211222212212122111111111111111111111", "positions_angstrom": [[8.524, 2.581, 12.237], [4.528, 8.058, 9.846], [0.344, 5.976, 6.063], [9.718, 9.804, 5.252], [3.66, 6.798, 16.058], [4.152, 6.838, 7.75], [7.251, 0.693, 5.136], [8.571, 4.804, 11.096], [0.529, 8.757, 7.37], [6.701, 10.249, 11.224], [0.458, 9.596, 8.742], [3.5, 6.407, 6.323], [4.624, 3.633, 16.497], [6.832, 5.11, 6.613], [0.654, 3.058, 7.795], [5.507, 4.121, 6.482], [6.754, 10.424, 9.605], [9.259, 8.945, 11.029], [7.818, 5.8, 8.899], [6.113, 8.684, 7.756], [1.411, 2.519, 10.3], [5.44, 3.04, 9.43], [7.823, 6.144, 10.477], [4.323, 5.068, 5.866], [0.09, 8.98, 11.914], [1.814, 9.734, 11.434], [3.374, 2.579, 16.376], [5.189, 3.599, 7.99], [0.379, 2.124, 9.101], [5.562, 2.706, 5.61], [4.691, 4.421, 15.1], [8.28, 10.356, 7.339], [5.718, 0.916, 11.825], [6.818, 10.139, 8.022], [4.544, 0.043, 5.22], [1.607, 2.216, 11.931], [0.187, 6.635, 15.087], [6.049, 8.889, 11.732], [9.536, 9.305, 9.476], [5.759, 1.071, 5.773], [3.595, 9.379, 7.37], [6.281, 6.351, 10.931], [3.344, 10.362, 11.026], [9.48, 6.137, 6.993], [0.871, 3.137, 12.989], [8.721, 3.647, 7.343], [3.735, 7.748, 5.361], [1.566, 9.217, 9.867], [0.486, 8.895, 5.736], [9.393, 2.45, 9.712], [8.629, 7.437, 10.982], [1.92, 6.02, 6.541], [4.563, 8.34, 8.174], [6.881, 3.107, 10.045], [1.916, 9.595, 5.291], [4.462, 1.885, 9.828], [0.292, 7.362, 5.167], [5.23, 7.584, 11.309], [4.187, 1.169, 11.296], [8.717, 0.44, 5.868], [3.476, 9.358, 5.742], [0.119, 4.393, 5.584], [10.071, 3.192, 6.578], [8.376, 3.147, 10.786], [9.642, 1.796, 5.866], [0.574, 0.648, 8.366], [2.264, 9.088, 12.856], [1.087, 0.662, 12.044], [3.263, 2.228, 12.128], [8.234, 5.179, 7.48], [8.252, 10.085, 11.653], [5.866, 0.78, 7.369], [6.65, 5.862, 22.337], [7.396, 4.73, 14.288], [4.901, 6.976, 22.046], [5.928, 5.923, 14.649], [6.649, 4.489, 23.81], [4.646, 4.129, 19.832], [1.403, 3.199, 23.438], [3.149, 10.301, 20.17], [3.152, 4.49, 23.808], [6.697, 8.453, 19.977], [8.402, 8.449, 23.433], [2.658, 0.671, 16.661], [1.404, 9.704, 21.851], [0.922, 2.911, 17.724], [8.313, 4.16, 19.781], [10.189, 0.365, 20.169], [3.15, 5.862, 22.335], [3.151, 9.739, 23.809], [10.151, 0.616, 22.333], [10.151, 4.492, 23.81], [3.151, 2.049, 23.864], [6.651, 7.298, 23.862], [1.322, 9.534, 19.707], [1.403, 4.453, 21.854], [10.213, 6.832, 18.526], [10.167, 5.562, 20.18], [4.365, 4.67, 17.809], [6.43, 3.053, 19.677], [6.556, 6.074, 16.456], [8.399, 4.454, 21.855], [8.402, 3.198, 23.437], [9.338, 6.768, 14.001], [10.151, 2.05, 23.862], [3.15, 7.298, 23.86], [4.901, 1.727, 22.047], [10.151, 7.301, 23.861], [5.036, 0.396, 18.083], [6.661, 0.439, 20.176], [4.6, 7.86, 18.647], [8.4, 9.703, 21.849], [2.402, 5.434, 10.1], [1.204, 0.225, 18.053], [8.521, 8.017, 18.23], [6.068, 2.917, 16.837], [8.401, 6.978, 22.046], [1.416, 5.462, 18.132], [6.602, 5.534, 20.179], [6.7, 1.524, 18.377], [3.226, 5.642, 20.102], [8.462, 5.416, 18.277], [10.093, 1.632, 18.509], [6.651, 0.613, 22.337], [10.13, 3.016, 19.991], [3.061, 3.003, 19.817], [10.15, 9.742, 23.803], [1.402, 8.449, 23.434], [4.901, 9.7, 21.852], [1.403, 1.73, 22.047], [8.438, 9.413, 19.704], [1.38, 4.114, 19.612], [4.902, 4.451, 21.852], [6.652, 2.048, 23.863], [6.652, 9.74, 23.808], [4.902, 8.446, 23.436], [8.394, 0.338, 18.191], [8.401, 1.729, 22.046], [3.151, 0.613, 22.338], [3.156, 6.623, 17.947], [1.401, 6.978, 22.045], [5.008, 9.604, 19.665], [10.15, 5.864, 22.338], [4.902, 3.198, 23.435], [1.121, 3.29, 15.546], [8.482, 7.813, 14.172], [8.981, 8.949, 14.38], [1.665, 7.972, 18.433], [3.373, 9.758, 15.63], [9.53, 3.342, 15.364], [3.224, 8.059, 14.441], [6.725, 6.899, 18.492], [9.355, 4.162, 13.434], [3.413, 4.919, 10.194], [0.824, 5.262, 14.567], [4.472, 4.424, 10.333], [9.997, 6.515, 16.506], [8.424, 2.83, 18.088], [7.25, 7.578, 14.087], [1.088, 7.971, 14.918], [4.512, 7.083, 12.703], [0.485, 9.85, 13.988], [7.97, 4.287, 16.45], [10.189, 8.323, 20.021], [1.225, 1.033, 15.315]]}, "structure_after_r2SCAN": {"cell_angstrom": [10.5, 10.5, 29.0], "elements": "O O Si O O O O O O Si Si Si Si O O Si O Si O O O Si Si O O Si O O Si O O O O Si O Si Si O O Si O O O O O O O O Si O O O Si O O O O Si Si Si Si O Si Si O O O O O Si O O Hf O O Hf O Hf Hf O O O Hf Hf O O Hf O Hf O Hf O O O Hf O Hf O O O O O Hf O O O O O O O O O O O O O O O O Hf O O Hf Hf O O O Hf O O Hf Hf O O O Hf O O Hf Hf O Hf Hf Hf Tm C O O O O Tm Tm Tm C O O O O O O O Tm Tm O O", "tags": "110010010100100011101110111010101001111001101001011001010110000100111010212121212121211122222212111112212222111211112111111211222211222212212122111111111111111111111", "positions_angstrom": [[8.602, 2.421, 12.082], [4.565, 7.988, 9.825], [0.344, 5.976, 6.063], [9.718, 9.804, 5.252], [3.279, 6.258, 15.69], [4.152, 6.838, 7.75], [7.251, 0.693, 5.136], [8.662, 4.716, 10.971], [0.529, 8.757, 7.37], [6.733, 10.174, 11.224], [0.458, 9.596, 8.742], [3.5, 6.407, 6.323], [4.531, 3.278, 15.972], [6.832, 5.11, 6.613], [0.654, 3.058, 7.795], [5.507, 4.121, 6.482], [6.775, 10.391, 9.605], [9.298, 8.883, 11.002], [7.803, 5.81, 8.868], [6.113, 8.684, 7.756], [1.44, 2.466, 10.268], [5.449, 3.034, 9.421], [7.891, 6.076, 10.448], [4.323, 5.068, 5.866], [0.144, 8.878, 11.829], [1.951, 9.612, 11.307], [3.207, 2.346, 15.959], [5.189, 3.599, 7.99], [0.402, 2.106, 9.082], [5.562, 2.706, 5.61], [4.684, 4.065, 14.579], [8.28, 10.356, 7.339], [5.77, 0.853, 11.819], [6.818, 10.139, 8.022], [4.544, 0.043, 5.22], [1.682, 2.073, 11.873], [0.157, 6.443, 14.736], [6.041, 8.82, 11.71], [9.544, 9.307, 9.458], [5.759, 1.071, 5.773], [3.595, 9.379, 7.37], [6.358, 6.268, 10.919], [3.447, 10.294, 10.882], [9.48, 6.137, 6.993], [0.918, 2.949, 12.921], [8.721, 3.647, 7.343], [3.735, 7.748, 5.361], [1.626, 9.141, 9.756], [0.486, 8.895, 5.736], [9.389, 2.386, 9.585], [8.685, 7.377, 10.902], [1.92, 6.02, 6.541], [4.563, 8.34, 8.174], [6.906, 3.098, 9.979], [1.916, 9.595, 5.291], [4.518, 1.84, 9.788], [0.292, 7.362, 5.167], [5.286, 7.493, 11.251], [4.26, 1.096, 11.241], [8.717, 0.44, 5.868], [3.476, 9.358, 5.742], [0.119, 4.393, 5.584], [10.071, 3.192, 6.578], [8.402, 3.059, 10.682], [9.642, 1.796, 5.866], [0.574, 0.648, 8.366], [2.412, 8.819, 12.612], [1.223, 0.506, 11.942], [3.325, 2.128, 12.076], [8.234, 5.179, 7.48], [8.273, 9.982, 11.647], [5.866, 0.78, 7.369], [6.364, 5.174, 21.805], [7.384, 4.41, 13.769], [4.615, 6.287, 21.514], [5.923, 5.588, 14.074], [6.362, 3.801, 23.278], [4.473, 3.506, 19.306], [1.116, 2.51, 22.906], [2.834, 9.704, 19.638], [2.866, 3.801, 23.276], [6.353, 7.843, 19.473], [8.115, 7.76, 22.901], [2.42, 0.472, 16.512], [1.117, 9.015, 21.319], [0.891, 2.102, 17.422], [8.105, 3.515, 19.241], [9.872, -0.28, 19.649], [2.863, 5.174, 21.803], [2.864, 9.051, 23.277], [9.865, -0.073, 21.801], [9.864, 3.803, 23.278], [2.865, 1.36, 23.332], [6.365, 6.61, 23.33], [1.01, 8.872, 19.209], [1.116, 3.765, 21.322], [9.85, 6.254, 18.09], [9.92, 4.875, 19.641], [4.39, 4.278, 17.341], [6.211, 2.411, 19.133], [6.413, 5.677, 15.908], [8.113, 3.765, 21.323], [8.115, 2.51, 22.905], [9.336, 6.582, 13.638], [9.865, 1.362, 23.33], [2.864, 6.61, 23.328], [4.615, 1.039, 21.515], [9.865, 6.613, 23.329], [4.676, -0.06, 17.593], [6.388, -0.183, 19.614], [4.268, 7.322, 18.152], [8.113, 9.015, 21.317], [2.452, 5.387, 10.372], [0.874, -0.478, 17.55], [8.169, 7.383, 17.769], [5.879, 2.387, 16.283], [8.114, 6.29, 21.514], [1.229, 4.626, 17.447], [6.324, 4.874, 19.667], [6.446, 0.925, 17.808], [2.919, 4.949, 19.575], [8.189, 4.815, 17.753], [9.825, 0.958, 18.012], [6.364, -0.076, 21.805], [9.871, 2.359, 19.466], [2.915, 2.343, 19.214], [9.864, 9.053, 23.271], [1.116, 7.76, 22.902], [4.614, 9.012, 21.32], [1.116, 1.042, 21.514], [8.092, 8.801, 19.187], [1.183, 3.417, 19.097], [4.616, 3.763, 21.32], [6.365, 1.36, 23.331], [6.365, 9.051, 23.276], [4.615, 7.758, 22.904], [8.103, -0.293, 17.64], [8.114, 1.041, 21.514], [2.864, -0.076, 21.806], [2.855, 5.985, 17.548], [1.114, 6.29, 21.513], [4.697, 9.039, 19.142], [9.864, 5.175, 21.806], [4.616, 2.509, 22.903], [1.085, 3.182, 15.421], [8.471, 7.61, 13.902], [8.971, 8.727, 14.181], [1.342, 7.217, 18.107], [3.004, 9.574, 15.348], [9.506, 3.19, 15.094], [3.2, 7.802, 14.29], [6.354, 6.272, 18.001], [9.482, 4.071, 13.197], [3.464, 4.864, 10.373], [0.805, 5.092, 14.202], [4.536, 4.361, 10.401], [9.915, 6.272, 16.11], [8.206, 2.21, 17.538], [7.245, 7.352, 13.808], [1.068, 7.749, 14.631], [4.582, 6.85, 12.589], [0.575, 9.68, 13.881], [7.694, 3.742, 15.936], [9.838, 7.707, 19.551], [1.056, 0.901, 15.095]]}, "notes_on_the_results": {"known_limit": "Where our DFT code holds a lanthanide's 4f shell in the core, it uses pslibrary's PAW files with an added f projector. That projector was set by agreement with VASP, so a repeat in VASP isn't wholly independent. "}, "run_times": ["melt and quench of 2 cells with the learned potential PET-MAD, 64 runs (165 atoms): 2,733 to 6,020 s each on 4 vCPUs (AMD EPYC).", "r²SCAN relaxation in our DFT code, 126 runs (165 atoms): 150 to 1,183 s each on 16 vCPUs (AMD EPYC, Intel Xeon).", "HSE06 single point in our DFT code, 4 runs (165 atoms): 540 to 1,807 s each on 16 vCPUs (AMD EPYC, Intel Xeon)."]}